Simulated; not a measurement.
{"formula": "YIn3Se4", "space_group": "R-3m", "property": "refractive index and optical absorption", "method": {"name": "r²SCAN+rVV10 by independent particles, moved to HSE06's gap, without excitons, local fields, phonons or spin–orbit coupling", "program": "dft", "known_error": "In our tests on 54 crystals with direct gaps over 1.2 eV, it missed the refractive index measured below the gap by 3% on average, while Abbe numbers were about a quarter too high, and absorption near the edge was often only half the measured."}, "caution": "The crystal's structure or ground state is in some doubt; see the notes after the results.", "values": {"refractive_index_at_long_wavelengths": 3.35, "electronic_permittivity": 11.3, "refractive_index_at_589_nm": 3.4, "refractive_index_at_589_nm_by_polarisation": {"across c": 3.65, "along c": 2.92}, "birefringence_at_long_wavelengths": 0.404, "birefringence_at_589_nm": 0.734, "abbe_number": null, "onset_of_direct_absorption_at_1_per_μm_eV": 1.13, "onset_above_band_gap_eV": 0.72, "onset_of_direct_absorption_at_10_per_μm_eV": 1.72, "direct_absorption_at_589_nm_per_μm": 15, "efficiency_of_an_ideal_solar_cell_0.5_μm_thick_by_direct_absorption_percent": 5.6}, "structure": {"cell": {"a": 4.064, "c": 45.291}, "sites": [["Y", "3a", 0, 0, 0], ["In", "3b", 0, 0, 0.5], ["In", "6c", 0, 0, 0.2483], ["Se", "6c", 0, 0, 0.1329], ["Se", "6c", 0, 0, 0.3694]], "relaxed_in": "r²SCAN+rVV10", "starting_structure": "a calculated one from the Alexandria database"}, "ground_state": {"method": "r²SCAN+rVV10", "program": "dft", "energy_above_hull_meV_per_atom": 69, "magnetic_order": "none"}, "notes_on_the_results": {"notes": ["Every transition is moved up by 0.20 eV, which makes the least direct gap 1.04 eV, as in HSE06. The band gap in HSE06 is 0.41 eV, and without phonons nothing is absorbed between the two.", "The transition across r²SCAN+rVV10's least direct gap, at Γ, is allowed: its Kane energy 2|p|²/m is 3.21 eV, as a mean over polarisations (0.00 across c and 9.6 along c).", "Some polarisation reaches 1 per μm at 1.05 eV, and at 1.66 eV all of them do, a spread of 0.60 eV. By axis, it is first reached at 1.66 eV across c and 1.05 eV along c.", "Up to 8 eV, the mean ε₂, smoothed, has peaks of 8.2 at 1.9 eV, 9.3 at 2.7 eV and 22 at 4.0 eV.", "Light of 589 nm lies above the direct gap, so the index there is the real part of a complex one, which we haven't tested and which can change fast with the wavelength. The mean index doesn't rise from 656 nm to 486, where it is 3.88 and 3.87, so it has no Abbe number.", "Sunlight (AM1.5G) offers 66.9 mA/cm² above the band gap of 0.41 eV, of which a film 500 nm thick on a mirror, with no reflection at its front, absorbs 40.6 by direct transitions. With only the radiative loss of a perfect absorber with that gap, a film's efficiency would be 5.6%. With so indirect a gap a real film also absorbs with a phonon's help, as silicon does, and could be far more efficient.", "The onsets share the error of HSE06's gap. In our tests on 27 semiconductors to which it gave under 1 eV, HSE06 missed the measured gap by 0.2 eV on average.", "The remaining notes are on the crystal's structure and ground state.", "In r²SCAN+rVV10, a gap as narrow as this crystal's is often half the real one, or less."]}, "run_times": {"this_property": ["HSE06 single point with band energies (8 atoms, 100 k-points, bands at 2 k-points): 51 s on 16 vCPUs (AMD EPYC).", "r²SCAN+rVV10 single point with independent-particle optics, 2 runs (8 atoms, 169 k-points): 19 s (1 k-point for the optics, 18 empty bands) and 2.1 min (45 empty bands) on 4 vCPUs (AMD EPYC).", "Together these used 23 vCPU-minutes."]}}